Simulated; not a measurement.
{"formula": "Mg2ScCr3Se8", "space_group": "R-3m", "property": "relaxed structure and formation energy", "method": {"name": "r²SCAN", "program": "dft", "known_error": "On compounds other than oxides and halides in our tests, it missed measured formation enthalpies by 0.06 eV per atom and volumes by 1.6% on average. Its competing phases and elements may have used one too. Put on one zero, their energies agreed within 0.13 meV per atom in nine of ten, but about one magnetic run in fifty ended in another state."}, "notes": ["A learned potential took the relaxation's first steps, and DFT finished it. No distortion of lower symmetry was looked for, except any that an order of spins or orbitals brings, so the crystal may be unstable against one.", "The hull is built from a list of measured and predicted phases of these elements, in the same method. Most of those were relaxed by a learned potential and then loosely by DFT, which in a few left the potential's cell as it was.", "In our tests the cohesive energies of 22 transition metals missed by 0.4 eV per atom on average, and a compound carries its elements' errors in proportion.", "A label such as Se1 counts that element's sites, in the structure's order.", "Our list of phases has no other structure of this formula, so none was compared.", "Its gap is called direct or indirect in the zone of the magnetic cell, which is twice as large as the crystal's primitive cell and folds its bands.", "r²SCAN can choose the wrong magnetic order, or give one to a crystal that really has none."], "caution": "Some of these results are doubtful; see the notes after them.", "structure": {"cell": {"a": 7.665, "c": 18.763}, "sites": [["Mg", "6c", 0, 0, 0.3758], ["Sc", "3a", 0, 0, 0], ["Cr", "9d", 0.5, 0, 0.5], ["Se", "6c", 0, 0, 0.2376], ["Se", "18h", 0.155, 0.845, 0.0915]], "relaxed_in": "r²SCAN", "before_relaxation": {"source": "a calculated one, made by putting other elements into a structure from the Materials Project or the Crystallography Open Database and relaxing it with the learned potential PET-OMat", "space_group": "R-3m", "cell": {"a": 7.708, "c": 18.802}, "sites": [["Mg", "6c", 0, 0, 0.376], ["Sc", "3a", 0, 0, 0], ["Cr", "9d", 0.5, 0, 0.5], ["Se", "6c", 0, 0, 0.2369], ["Se", "18h", 0.1545, 0.8455, 0.0922]]}}, "values": {"formation_energy_eV_per_atom": -1.212, "energy_above_hull_meV_per_atom": 21, "cohesive_energy_eV_per_atom": 3.94, "band_gap_eV": 1.35, "gap_is_direct": false, "least_direct_gap_eV": 1.59, "density_g_per_cm3": 4.6, "volume_Å3_per_atom": 22.73, "magnetic_order": "antiferromagnetic", "kind_of_order_is_decided_in_this_method": true, "net_moment_μB_per_formula_unit": 0.0, "dimensions_of_bonding": 3, "is_polar": false, "nearest_neighbours_Å": {"Mg–Se": 2.54, "Cr–Se": 2.56, "Sc–Se": 2.68}, "neighbours": {"Mg": "4 Se (3 at 2.54 and 1 at 2.59 Å) [MgSe₄ tetrahedron]", "Sc": "6 Se at 2.68 Å [ScSe₆ octahedron, angles 83 to 97°]", "Cr": "6 Se (4 at 2.56 and 2 at 2.58 Å) [CrSe₆ octahedron, angles 84 to 96°]", "Se1": "3 Cr at 2.58 Å and 1 Mg at 2.59 Å", "Se2": "1 Mg at 2.54 Å, 2 Cr at 2.56 Å and 1 Sc at 2.68 Å"}, "shortest_distances_of_other_pairs_Å": {"Sc–Cr": 3.83, "Cr–Cr": 3.83}, "lowest_mixture_of_other_formulas": [{"formula": "MgCr2Se4", "space_group": "Fd-3m", "share_of_atoms": 0.75, "formation_energy_eV_per_atom": -1.033, "structure_is_from": "the Materials Project"}, {"formula": "MgSc2Se4", "space_group": "Fd-3m", "share_of_atoms": 0.25, "formation_energy_eV_per_atom": -1.834, "structure_is_from": "the Materials Project"}], "energy_above_that_mixture_meV_per_atom": 21}, "notes_on_the_results": {"notes": ["Through its 4 Se, Mg shares corners with 3 Sc and 9 Cr. Through its 6 Se, Sc shares edges with 6 Cr, and corners with 6 Mg. Through its 6 Se, Cr shares edges with 2 Sc and 4 Cr, and corners with 6 Mg.", "The formation energy is relative to hcp Mg, hcp Sc (ferromagnetic in r²SCAN, unlike the real metal; the moments lower that metal by about 40 meV per Sc atom), antiferromagnetic bcc Cr and trigonal Se.", "Without a U, the gap in r²SCAN of a compound with moments on an open d shell can be several times too narrow."]}, "run_times": {"relaxation_and_ground_state": ["r²SCAN single point, 9 runs: from 9 s (14 atoms, 50 k-points, spin-polarised, light settings) to 41 s (14 atoms, 5×5×5 k-mesh, spin-polarised) on 4 vCPUs (AMD EPYC), summing to 2.8 min.", "r²SCAN single point, 4 runs (28 atoms, spin-polarised): from 12 s (25 k-points, light settings) to 30 s (32 k-points, light settings) on 16 vCPUs (AMD EPYC), summing to 92 s.", "r²SCAN relaxation (14 atoms, 3×3×3 k-mesh, spin-polarised, 5 steps): 24 s on 4 vCPUs (AMD EPYC).", "r²SCAN single point with band energies, 3 runs (28 atoms, 64 k-points, spin-polarised): from 28 s (bands at 19 k-points) to 37 s (bands at 26 k-points) on 16 vCPUs (AMD EPYC), summing to 98 s.", "Together these used 63 vCPU-minutes."]}}